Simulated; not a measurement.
{"formula": "Sc2Pd3Au3", "space_group": "R32", "property": "relaxed structure and formation energy", "method": {"name": "r²SCAN", "program": "dft", "known_error": "On alloys and other crystals with few anions or none in our tests, it missed measured formation enthalpies by 0.05 eV per atom and volumes by 1.5% on average. Its competing phases and elements may have used any of our builds. Put on one zero, their energies agreed within 0.13 meV per atom in nine of ten, but about one magnetic run in fifty ended in another state."}, "notes": ["A learned potential took the relaxation's first steps, and DFT finished it. No distortion of lower symmetry was looked for, except any that an order of spins or orbitals brings, so the crystal may be unstable against one.", "The values with spin–orbit coupling rest on a further run, with no atom moved. All the others leave it out.", "The hull is built from a list of measured and predicted phases of these elements, in the same method. Most of those were relaxed by a learned potential and then loosely by DFT, which in a few left the potential's cell as it was.", "In our tests the cohesive energies of 22 transition metals missed by 0.4 eV per atom on average, and a compound carries its elements' errors in proportion.", "The states at the Fermi level are averaged over about 0.1 eV.", "The formation energy is relative to hcp Sc (ferromagnetic in r²SCAN, unlike the real metal; the moments lower that metal by about 40 meV per Sc atom), fcc Pd (ferromagnetic in r²SCAN, unlike the real metal; the moments lower that metal by about 10 meV per Pd atom) and fcc Au.", "Our list of phases has no other structure of this formula, so none was compared."], "structure": {"cell": {"a": 7.601, "c": 8.316}, "sites": [["Sc", "6c", 0, 0, 0.2329], ["Pd", "9d", 0.2904, 0, 0], ["Au", "9e", 0.7361, 0, 0.5]], "relaxed_in": "r²SCAN", "before_relaxation": {"source": "a calculated one from the Alexandria database", "space_group": "R32", "cell": {"a": 7.661, "c": 8.4}, "sites": [["Sc", "6c", 0, 0, 0.2324], ["Pd", "9d", 0.2907, 0, 0], ["Au", "9e", 0.736, 0, 0.5]]}}, "values": {"formation_energy_eV_per_atom": -0.723, "energy_above_hull_meV_per_atom": 99, "cohesive_energy_eV_per_atom": 4.55, "band_gap_eV": 0.0, "states_at_fermi_level_per_eV_per_atom": 0.51, "unenhanced_sommerfeld_coefficient_mJ_per_K2_per_mol_of_atoms": 1.21, "density_g_per_cm3": 11.97, "volume_Å3_per_atom": 17.34, "magnetic_order": "none", "formation_energy_with_spin_orbit_eV_per_atom": -0.731, "band_gap_with_spin_orbit_eV": 0.0, "states_at_fermi_level_with_spin_orbit_per_eV_per_atom": 0.49, "dimensions_of_bonding": 3, "is_polar": false, "nearest_neighbours_Å": {"Pd–Au": 2.63, "Sc–Pd": 2.84}, "neighbours": {"Sc": "6 Pd (3 at 2.84 and 3 at 2.94 Å) and 6 Au (3 at 2.89 and 3 at 2.99 Å) [distorted icosahedron]", "Pd": "6 Au (2 at 2.63, 2 at 2.98 and 2 at 3.23 Å), 2 Pd at 2.83 Å and 4 Sc (2 at 2.84 and 2 at 2.94 Å)", "Au": "6 Pd (2 at 2.63, 2 at 2.98 and 2 at 3.23 Å), 4 Sc (2 at 2.89 and 2 at 2.99 Å) and 2 Au at 2.92 Å"}, "shortest_distances_of_other_pairs_Å": {"Sc–Sc": 3.87}, "lowest_mixture_of_other_formulas": [{"formula": "ScPd2Au", "space_group": "P4/mmm", "share_of_atoms": 0.75, "formation_energy_eV_per_atom": -0.866, "structure_is_from": "OQMD"}, {"formula": "ScAu4", "space_group": "I4/m", "share_of_atoms": 0.156, "formation_energy_eV_per_atom": -0.582, "structure_is_from": "the Materials Project"}, {"formula": "ScAu2", "space_group": "I4/mmm", "share_of_atoms": 0.094, "formation_energy_eV_per_atom": -0.874, "structure_is_from": "the Materials Project"}], "energy_above_that_mixture_meV_per_atom": 99}, "notes_on_the_results": {"notes": ["No lower state came from starting with parallel or opposed spins."]}, "run_times": {"relaxation_and_ground_state": ["The learned potential PET-MAD, first guess at the structure, which DFT may not use (8 atoms): 14 s on 4 vCPUs (AMD EPYC).", "r²SCAN single point, 10 runs: from 7 s (8 atoms, 250 k-points, light settings) to 50 s (16 atoms, 5×5×5 k-mesh, spin-polarised, light settings) on 4 vCPUs, summing to 3.3 min.", "r²SCAN single point, 2 runs (16 atoms, 216 k-points, spin-polarised, light settings): 35 to 44 s each on 16 vCPUs (Intel Xeon).", "r²SCAN relaxation (8 atoms, 7×7×7 k-mesh, 6 steps): 8 s on 16 vCPUs (AMD EPYC).", "r²SCAN single point with band energies (8 atoms, 325 k-points, bands at 168 k-points): 28 s on 4 vCPUs (Intel Xeon).", "r²SCAN single point with density of states (8 atoms, 128 k-points, 1,024-point k-mesh for the density of states): 16 s on 4 vCPUs (Intel Xeon).", "r²SCAN+SOC single point with density of states (8 atoms, 128 k-points, 1,024-point k-mesh for the density of states): 17 s on 16 vCPUs (Intel Xeon).", "Together these used 45 vCPU-minutes."]}}